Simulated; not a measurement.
{"formula": "Ag2InBSe4", "space_group": "I-4", "property": "point defect", "of": {"defect": "Se vacancy"}, "method": {"name": "r²SCAN supercell at one k-point, searched from several starting structures in PBEsol, corrected for its size, and set against HSE06's band edges", "program": "VASP 6.6.1, with our DFT code for the band edges and the permittivity, and pydefect 0.10.1 for the correction", "known_error": "Seven anion vacancies' levels were 0.6 eV from measured ones on average; formation energies were 0.5 eV off for Schottky and Frenkel pairs, nearly all in halides, and a like calculation of neutral oxygen vacancies was 0.8 eV off."}, "notes": ["The remaining notes are on the crystal's structure and ground state.", "r²SCAN puts Cu's and Ag's filled d levels too high, so such a compound's gap is typically 0.6 to 1.1 eV too narrow, and can close."], "caution": "Some of these results are doubtful; see the notes after them.", "values": {"host_band_gap_eV": 1.51, "stable_charges": [2, 0], "further_charges_may_be_stable": true, "transition_levels": [{"charges": "+2/0", "above_valence_band_eV": 0.35, "below_conduction_band_eV": 1.16}], "formation_energy_with_fermi_level_at_valence_band_top_eV": {"+2": 0.89, "0": 1.59}, "formation_energy_with_fermi_level_in_mid_gap_eV": 1.59, "growth_for_these_energies": {"favours_the_defect": "most", "chemical_potentials_from_elements_at_0_K_eV": {"Se": -0.11}, "in_equilibrium_with": ["the phases into which the crystal would decompose, in its place", "solid BSe from our own calculations", "solid BSe₂ from the Materials Project"]}}, "structure": {"cell": {"a": 5.929, "c": 10.691}, "sites": [["Ag", "2a", 0, 0, 0], ["Ag", "2c", 0, 0.5, 0.25], ["In", "2b", 0, 0, 0.5], ["B", "2d", 0, 0.5, 0.75], ["Se", "8g", 0.2073, 0.2938, 0.8573]], "relaxed_in": "r²SCAN", "starting_structure": "a calculated one, made by putting other elements into a structure from the Materials Project or the Crystallography Open Database and relaxing it with the learned potential PET-OMat"}, "ground_state": {"method": "r²SCAN", "program": "our DFT code", "energy_above_hull_meV_per_atom": 32, "magnetic_order": "none"}, "notes_on_the_results": {"notes": ["Charges from +2 to 0 were calculated, in a supercell of 48 atoms whose images lie 10.8 Å apart. There, at one mean-value k-point, away from Γ, VASP relaxed five defect structures with PBEsol, and then, with r²SCAN, the best at each charge that the defect held. A relaxation stops, often at its first step in the second functional, once it is predicted to gain under 4 meV more in the first or 8 meV in the second, and that gain is counted. One that runs out of steps may have up to 50 meV left. The size correction (after Kumagai and Oba) uses a static permittivity taken as 10.8 to 11.5 by axis. In our DFT code's perturbation theory with r²SCAN a polar vibration is too near zero in frequency to fix the permittivity, and that vibration is taken as real and very soft.", "Aligned by the mean electrostatic potential, HSE06's valence-band top lies 0.39 eV below r²SCAN's, and its conduction-band bottom 0.20 eV above r²SCAN's, whose gap is 0.92 eV with the supercell's settings. Unless it is said below, a deep level stays put while those edges move, so its depth changes by that edge's shift.", "The level (+2/0) takes more than one electron at once (negative U), and there the charge +1 lies 0.76 eV higher with its electron self-trapped (and its self-interaction taken out).", "At a charge of +2, its nearest B (at first 2.08 Å away) moves about 0.65 Å outwards. At a charge of 0, its nearest B (at first 2.08 Å away) moves about 0.7 Å outwards.", "These energies put the crystal 32 meV per atom above its competing phases of other formulas, so it is taken as level with them, which narrows the chemical potentials' range or fixes them.", "No run was made at a negative charge, since the search stops where PBEsol shows no level of the defect's own for more electrons, so such a state isn't ruled out.", "These further numbers aren't settled. The distortion that traps the electron costs 0.37 eV, so that its light would peak at 0.74 eV.", "With the Fermi level at the valence-band top, the formation energy is 2.00 eV at a charge of +1. By these runs that charge is never stable.", "The level (+2/0) lies inside r²SCAN's own valence band, and would leave the gap if it moved with that edge to HSE06's."]}, "run_times": {"this_property": ["Our DFT code, r²SCAN single point (8 atoms, 4×4×4 k-mesh): 5 s on 4 vCPUs (AMD EPYC).", "Our DFT code, HSE06 single point with band energies (8 atoms, 75 k-points, bands at 1 k-point): 52 s on 16 vCPUs (AMD EPYC).", "Our DFT code, r²SCAN single point with band energies (8 atoms, 5×5×5 k-mesh, bands at 4 k-points): 7 s on 4 vCPUs (AMD EPYC).", "Our DFT code, r²SCAN DFPT Γ-point phonons, permittivity and Born charges with their ground state (8 atoms, 128 k-points, 432-point k-mesh for the density and further k-points of its own for the field's response): 98 s on 16 vCPUs (AMD EPYC).", "pydefect, finite-size charge corrections, 9 runs: 2 to 4 s each on 4 vCPUs (AMD EPYC), summing to 25 s.", "Its runs, timed or not, include those on the perfect crystal, and any on an element, but not those behind its hull of competing phases."]}}